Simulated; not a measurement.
{"formula": "Fe6GaGe", "space_group": "P4/mmm", "property": "Bader charges", "method": {"name": "r²SCAN, with Bader's analysis of the density", "program": "our DFT code", "known_error": "In our tests on over 100 crystals, our DFT code's and VASP's mean charges of an element differed by 0.01 e in the median, and by about 0.3 e at most, in perchlorates, where our DFT code's match a calculation with all the electrons."}, "notes": ["A Bader charge is not an oxidation state: in a salt it's usually smaller, and in an alloy it also counts how the atoms share the space.", "Our own script averages the atoms' charges, and gives any maximum of the density on a bond between two like atoms of a non-metal or metalloid to those atoms.", "Electrons between the atoms, as in an electride, count as an atom's unless the density has a maximum there.", "The remaining notes are on the crystal's structure and ground state.", "r²SCAN puts the magnetic metals Cr, Fe and Co too low in energy beside many of their compounds, so one that has been made can seem unstable, most of all where that element is among its competing phases.", "r²SCAN can give a metal moments that are too large, or that the real one lacks, and can choose the wrong order."], "caution": "The crystal's structure or ground state is in some doubt; see the notes after the results.", "values": {"mean_charges_e": {"Fe": 0.07, "Ga": -0.04, "Ge": -0.38}, "mean_basin_volumes_Å3": {"Fe": 11.6, "Ga": 12.9, "Ge": 14.5}}, "structure": {"cell": {"a": 4.249, "c": 5.363}, "sites": [["Fe", "1a", 0, 0, 0], ["Fe", "1d", 0.5, 0.5, 0.5], ["Fe", "4i", 0, 0.5, 0.2471], ["Ga", "1b", 0, 0, 0.5], ["Ge", "1c", 0.5, 0.5, 0]], "relaxed_in": "r²SCAN", "starting_structure": "a calculated one from the Open Quantum Materials Database"}, "ground_state": {"method": "r²SCAN", "program": "our DFT code", "energy_above_hull_meV_per_atom": 49, "magnetic_order": "ferromagnetic"}, "notes_on_the_results": {"notes": ["The remaining notes are on the crystal's structure and ground state.", "The crystal lies 49 meV per atom above another structure of this formula, one built by analogy with a form of Ni₆AlGe, in space group P4/mmm too but with its atoms arranged differently."]}, "run_times": {"this_property": ["Our DFT code, r²SCAN single point with Bader charges (8 atoms, 864 k-points, spin-polarised): 86 s on 4 vCPUs (AMD EPYC)."]}}